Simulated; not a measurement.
{"formula": "La3PtBi", "space_group": "Cmcm", "property": "relaxed structure and formation energy", "method": {"name": "r²SCAN+rVV10", "program": "our DFT code"}, "notes": ["The hull is built from a list of measured and predicted phases of these elements, in the same method. Most of those were relaxed by a learned potential and then loosely by DFT, which in a few left the potential's cell as it was.", "In our tests the cohesive energies of 22 transition metals missed by 0.4 eV per atom on average, and a compound carries its elements' errors in proportion.", "Without spin–orbit coupling, which lowers free atoms of Tl, Pb, Bi and Po, the cohesive energy is too high.", "The states at the Fermi level are averaged over about 0.1 eV.", "A label such as La1 counts that element's sites, in the structure's order.", "The formation energy is relative to double hcp La, fcc Pt and rhombohedral Bi.", "r²SCAN+rVV10 can give a metal moments that are too large, or that the real one lacks, and can choose the wrong order."], "caution": "Some of these results are doubtful; see the notes after them.", "structure": {"cell": {"a": 4.662, "b": 12.165, "c": 11.105}, "sites": [["La", "4c", 0, 0.0475, 0.25], ["La", "8f", 0, 0.3485, 0.0432], ["Pt", "4a", 0, 0, 0], ["Bi", "4c", 0, 0.7541, 0.25]], "relaxed_in": "r²SCAN+rVV10", "before_relaxation": {"source": "a calculated one from the Open Quantum Materials Database", "space_group": "Cmcm", "cell": {"a": 4.622, "b": 12.595, "c": 11.143}, "sites": [["La", "4c", 0, 0.0577, 0.25], ["La", "8f", 0, 0.3534, 0.0429], ["Pt", "4a", 0, 0, 0], ["Bi", "4c", 0, 0.7615, 0.25]]}}, "values": {"formation_energy_eV_per_atom": -1.005, "energy_above_hull_meV_per_atom": 59, "cohesive_energy_eV_per_atom": 5.28, "band_gap_eV": 0.0, "states_at_fermi_level_per_eV_per_atom": 0.89, "unenhanced_sommerfeld_coefficient_mJ_per_K2_per_mol_of_atoms": 2.09, "density_g_per_cm3": 8.66, "volume_Å3_per_atom": 31.49, "magnetic_order": "ferromagnetic", "kind_of_order_is_decided_in_this_method": false, "net_moment_μB_per_formula_unit": 0.63, "formation_energy_with_spin_orbit_eV_per_atom": -0.987, "band_gap_with_spin_orbit_eV": 0.0, "states_at_fermi_level_with_spin_orbit_per_eV_per_atom": 0.89, "dimensions_of_bonding": 3, "is_polar": false, "nearest_neighbours_Å": {"La–Pt": 2.84, "La–Bi": 3.43}, "neighbours": {"La1": "2 Pt at 2.84 Å (156° apart) and 3 Bi (2 at 3.43 and 1 at 3.57 Å)", "La2": "2 Pt at 3.01 Å (102° apart), 3 Bi (2 at 3.47 and 1 at 3.49 Å) and 3 La (2 at 3.48 and 1 at 3.81 Å)", "Pt": "6 La (2 at 2.84 and 4 at 3.01 Å) [octahedron, angles 78 to 102°]", "Bi": "9 La at 3.43 to 3.57 Å"}, "lowest_mixture_of_other_formulas": [{"formula": "La5PtBi2", "space_group": "Pnma", "share_of_atoms": 0.8, "formation_energy_eV_per_atom": -1.02, "structure_is_by_analogy": true}, {"formula": "LaPt", "space_group": "Cmcm", "share_of_atoms": 0.2, "formation_energy_eV_per_atom": -1.237, "structure_is_from": "the Materials Project"}], "energy_above_that_mixture_meV_per_atom": 59}, "notes_on_the_results": {"notes": ["DFT reaches this structure both by itself and after a learned potential has taken the relaxation's first steps. No distortion of lower symmetry was looked for, except any that an order of spins or orbitals brings, so the crystal may be unstable against one.", "The values with spin–orbit coupling rest on a further run, with no atom moved and the spins started along c. All the others leave it out. In our tests on six compounds, our DFT code and VASP differed by 0.01 eV per atom on average in the coupling's effect on the formation energy. The coupling's change in the states at the Fermi level is only rough, above all near a band's edge, since its tetrahedra aren't corrected for the bands' curvature.", "A rougher run with slight opposed spins ended close enough in energy to parallel spins that those may not be the lowest, so the kind of order isn't decided.", "Another structure of this formula, one from Alexandria in space group Pnma, lies 48 meV per atom below the crystal. That structure has a formation energy of −1.053 eV per atom and 31.6 Å³ per atom, and is listed with 20 atoms in its primitive cell. On its own mesh of k-points, that structure's gap is zero in r²SCAN+rVV10."], "on_the_method": {"known_error": "On compounds with a large volume per atom in our tests, it missed measured formation enthalpies by 0.06 eV per atom and volumes by 1.7% on average. Its competing phases and elements may have used any of our builds. Put on one zero, their energies agreed within 0.13 meV per atom in nine of ten, but about one magnetic run in fifty ended in another state."}}, "run_times": {"relaxation_and_ground_state": ["The learned potential PET-MAD, first guess at the structure, which DFT may not use (10 atoms): 14 s on 4 vCPUs (AMD EPYC).", "Our DFT code, r²SCAN+rVV10 single point, 3 runs (10 atoms): from 24 s (108 k-points, light settings) to 53 s (45 k-points, spin-polarised) on 4 vCPUs (Intel Xeon), summing to 2.1 min.", "Our DFT code, r²SCAN+rVV10 single point, 9 runs: from 14 s to 47 s (both of those: 10 atoms, 108 k-points, spin-polarised, light settings) on 16 vCPUs, summing to 3.1 min.", "Our DFT code, r²SCAN+rVV10 relaxation, 4 runs (10 atoms): from 11 s (144 k-points, 5 steps) to 72 s (144 k-points, spin-polarised, 7 steps) on 16 vCPUs, summing to 2.0 min.", "Our DFT code, r²SCAN+rVV10 single point with band energies (10 atoms, 288 k-points, bands at 124 k-points, spin-polarised): 1.7 min on 16 vCPUs (Intel Xeon).", "Our DFT code, r²SCAN+rVV10 single point with density of states (10 atoms, 96 k-points, 768-point k-mesh for the density of states, spin-polarised): 57 s on 16 vCPUs (Intel Xeon).", "Our DFT code, r²SCAN+rVV10+SOC single point with density of states (10 atoms, 96 k-points, 768-point k-mesh for the density of states): 2.2 min on 16 vCPUs (Intel Xeon).", "Together these used 2.8 vCPU-hours."]}}